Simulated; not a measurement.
{"formula": "MgZn2BeO4", "space_group": "I-42m", "property": "surface energy and band edges", "of": {"face": "(1 0 1)", "termination": "half a plane of Be, with O at 0.43 Å beneath it as cut"}, "method": {"name": "r²SCAN on a slab, with HSE06 for the band edges that are marked so", "program": "dft", "known_error": "In our tests on ten faces, ionisation energies were on average 0.4 eV off in HSE06 and 0.8 in r²SCAN, and up to 1.1 and 1.7 too low (MgO), and seven faces' affinities 0.3 and 0.4 eV off on average, and up to 0.9 and 1.2; the surface energy is untested."}, "notes": ["The band edges are the crystal's own, and leave out the face's states in the gap.", "The cut leaves half of one plane on each side, and a face that ends in a whole plane can have very different values.", "The cut breaks 9.5 Be–O (1.67 Å) and 9.5 Zn–O (1.96 Å) bonds per nm², for the two new faces together.", "The slab is bare and stoichiometric. A learned potential (PET-OMat) chose its cut and starting positions, from which r²SCAN relaxed it, with its middle held. A reconstruction may have been missed.", "The remaining notes are on the crystal's structure and ground state.", "The gap in r²SCAN is typically 20 to 30% too narrow, by our tests."], "caution": "Some of these results are doubtful; see the notes after them.", "values": {"surface_energy_J_per_m2": 1.78, "ionisation_energy_eV": 6.54, "electron_affinity_eV": 3.76, "ionisation_energy_hse06_eV": 7.31, "electron_affinity_hse06_eV": 3.33, "gap_at_face_eV": 2.53, "empty_surface_states_below_conduction_bottom_eV": 0.25, "tensile_surface_stress_averaged_over_directions_N_per_m": 0.3, "outer_atoms_move_out_from_slab_middle_A": {"Be": -0.51}}, "structure": {"cell": {"a": 4.387, "c": 8.591}, "sites": [["Mg", "2a", 0, 0, 0], ["Zn", "4d", 0, 0.5, 0.25], ["Be", "2b", 0, 0, 0.5], ["O", "8i", 0.2212, 0.2212, 0.3888]], "relaxed_in": "r²SCAN", "starting_structure": "a calculated one from the Alexandria database", "slab": {"atoms": 80, "thickness_A": 19.5, "surface_cell": {"a": 4.39, "b": 9.65, "gamma": 90.0}}}, "ground_state": {"method": "r²SCAN", "program": "dft", "energy_above_hull_meV_per_atom": 76, "magnetic_order": "none"}, "notes_on_the_results": {"notes": ["Relaxing forms new Be–O bonds of 1.59 Å in place of severed ones.", "It moves O atoms by up to 2.3 Å, so the values are of a face that has rearranged, and may no longer end as it was cut."]}, "run_times": {"this_property": ["The learned potential PET-OMat, first guess at the structure, which DFT may not use (8 atoms): 7 s on 4 vCPUs (Intel Xeon).", "The learned potential PET-OMat, screening and relaxations of candidate slabs, 3 runs (at most 128 atoms): from 68 s (1 face) to 6.3 min (12 faces) on 16 vCPUs (AMD EPYC), summing to 8.9 min.", "r²SCAN relaxation in a fixed cell, 2 runs (cell with vacuum): 46 s (32 atoms, 16 k-points, 4 steps) and 63 s (56 atoms, 8 k-points, 5 steps) on 4 vCPUs (Intel Xeon 6975P-C).", "r²SCAN single point, 4 runs: from 6 s (8 atoms, 128 k-points) to 42 s (56 atoms, 10 k-points, cell with vacuum) on 4 vCPUs, summing to 73 s.", "r²SCAN relaxation in a fixed cell, 4 runs (cell with vacuum): from 25 s (48 atoms, 16 k-points, 5 steps) to 92 s (80 atoms, 8 k-points, 8 steps) on 16 vCPUs (Intel Xeon), summing to 3.2 min.", "r²SCAN single point, 5 runs (cell with vacuum): from 17 s (48 atoms, 16 k-points) to 48 s (80 atoms, 15 k-points) on 16 vCPUs, summing to 2.1 min.", "r²SCAN single point, 4 runs: from 32 s (16 atoms, 105 k-points) to 46 s (48 atoms, 6 k-points, cell with vacuum) on 4 vCPUs (Intel Xeon), summing to 2.5 min.", "r²SCAN single point with band energies, 3 runs (cell with vacuum): from 42 s (48 atoms, 16 k-points, bands at 24 k-points) to 3.4 min (88 atoms, 10 k-points, bands at 21 k-points) on 16 vCPUs (Intel Xeon), summing to 5.9 min.", "r²SCAN single point with band energies, 2 runs (8 atoms, bands at 1 k-point): 7 s (75 k-points) and 8 s (147 k-points) on 4 vCPUs (Intel Xeon).", "HSE06 single point with band energies (8 atoms, 147 k-points, bands at 1 k-point): 31 s on 16 vCPUs (Intel Xeon).", "HSE06 single point, 3 runs (cell with vacuum): from 45 s (32 atoms, 9 k-points) to 1.8 min (48 atoms, 6 k-points) on 16 vCPUs (Intel Xeon), summing to 3.8 min.", "Together these used 6.9 vCPU-hours.", "These runs were for 3 cuts of its faces together."]}}